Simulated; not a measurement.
{"formula": "RbKCdI4", "space_group": "P2_1/m", "property": "orbital make-up of the electronic states", "method": {"name": "r²SCAN+rVV10, with Löwdin's projections of the states", "program": "our DFT code", "known_error": "In our tests on 61 crystals, our DFT code and VASP agreed within 0.05 eV on a centre and 1 point on a share nine times in ten, but another choice of orbitals often changes a share by 10 to 60% of itself, and typically moves a centre by 0.1 eV, or by 0.3 for an early metal's d and 0.7 for a metal's p."}, "notes": ["Our DFT code projects the states on free atoms' orbitals, made orthogonal by Löwdin's method, and our own script averages over energy, so counts and shares are approximate.", "A shell's centre is the mean energy of the middle 80% of its filled states, over all its element's atoms, and its marks are the means around their 10% and 90% points. Its count includes its share of the bonds, so a formally empty shell has one too.", "In our tests against measurement (in arXiv:1505.05245 and arXiv:2007.11150), r²SCAN put the d states of Zn and Cd 1.6 to 3.2 eV too high.", "Energies are from the valence-band top, and states are counted down to −17 eV. A shell may have gaps between its marks, so its centre is a mean and needn't be a level. Weight in a distant band can pull a mark far out, and the centre too.", "The shares of the highest filled and the lowest empty state are means over any states that are degenerate with them. Those within 0.3 eV can differ, since a flatter band nearby can outweigh that state.", "These states are calculated without spin–orbit coupling, which would split I 5p and Rb 4p.", "The remaining notes are on the crystal's structure and ground state.", "The gap of a halide in r²SCAN+rVV10 is typically 25 to 35% too narrow, by our tests.", "With spin–orbit coupling a gap in r²SCAN+rVV10 is usually too narrow, so it needn't be nearer the real one than the gap without."], "caution": "Some of these results are doubtful; see the notes after them.", "structure": {"cell": {"a": 8.012, "b": 8.165, "c": 9.72, "beta": 107.47}, "sites": [["Rb", "2e", 0.2369, 0.25, 0.0565], ["K", "2e", 0.2332, 0.25, 0.5603], ["Cd", "2e", 0.7731, 0.25, 0.6871], ["I", "2e", 0.5709, 0.25, 0.3999], ["I", "2e", 0.5866, 0.25, 0.8867], ["I", "4f", 0.0115, 0.5108, 0.7437]], "relaxed_in": "r²SCAN+rVV10", "starting_structure": "a calculated one from the Alexandria database"}, "values": {"filled_shells": {"Rb 4p": {"electrons_per_atom": 6.0, "centre_eV": -10.04, "lower_mark_eV": -10.1, "upper_mark_eV": -10.0}, "K 3p": {"electrons_per_atom": 6.0, "centre_eV": -12.83, "lower_mark_eV": -12.9, "upper_mark_eV": -12.8}, "Cd 4d": {"electrons_per_atom": 10.0, "centre_eV": -7.65, "lower_mark_eV": -7.7, "upper_mark_eV": -7.6}, "I 5p": {"electrons_per_atom": 5.6, "centre_eV": -1.14, "lower_mark_eV": -2.4, "upper_mark_eV": -0.5}}, "shares_within_0.3_eV_of_the_valence_band_top_percent": {"I 5p": 97, "Cd 4d": 1, "the rest": 1}, "shares_within_0.3_eV_of_the_conduction_band_bottom_percent": {"I 5p": 25, "the rest": 75}, "shares_of_the_highest_filled_state_percent": {"I 5p": 98, "Cd 4d": 1, "the rest": 1}, "shares_of_the_lowest_empty_state_percent": {"I 5p": 20, "the rest": 79}}, "ground_state": {"method": "r²SCAN+rVV10", "program": "our DFT code", "energy_above_hull_meV_per_atom": 15, "magnetic_order": "none"}, "notes_on_the_results": {"notes": ["The highest energy at which Rb 4p holds most of the states is −9.98 eV, and the next band begins 2.25 eV above that. The highest energy at which K 3p holds most of the states is −12.78 eV, and the next band begins 0.95 eV above that.", "The rest of the states lies in shells that aren't named, such as most elements' outer s, or in no orbital, as between the atoms. At the conduction-band bottom it is so large that the named shells are a poor description. Most metals' empty p shells aren't projected on, so their neighbours' counts and shares take in part of that weight."]}, "run_times": {"this_property": ["Our DFT code, r²SCAN+rVV10 single point with density of states (14 atoms, 36 k-points, 336-point k-mesh for the density of states): 64 s on 16 vCPUs (Intel Xeon)."]}}